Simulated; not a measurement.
{"formula": "Cu2AlBS4", "space_group": "I-4", "property": "refractive index and optical absorption", "method": {"name": "r²SCAN by independent particles, moved to HSE06's gap, without excitons, local fields, phonons or spin–orbit coupling", "program": "dft", "known_error": "In our tests on 54 crystals with direct gaps over 1.2 eV, it missed the refractive index measured below the gap by 3% on average, while Abbe numbers were about a quarter too high, and absorption near the edge was often only half the measured."}, "notes": ["The onsets share the error of HSE06's gap. In our tests on 80 compounds of Cu or Ag, HSE06 missed the measured gap by 0.35 eV on average, and was usually too narrow.", "The remaining notes are on the crystal's structure and ground state.", "r²SCAN puts Cu's and Ag's filled d levels too high, so such a compound's gap is typically 0.6 to 1.1 eV too narrow, and can close."], "structure": {"cell": {"a": 5.122, "c": 9.849}, "sites": [["Cu", "2a", 0, 0, 0], ["Cu", "2c", 0, 0.5, 0.25], ["Al", "2b", 0, 0, 0.5], ["B", "2d", 0, 0.5, 0.75], ["S", "8g", 0.2191, 0.2794, 0.6362]], "relaxed_in": "r²SCAN", "starting_structure": "a calculated one, made by putting other elements into a structure from the Materials Project or the Crystallography Open Database and relaxing it with the learned potential PET-OMat"}, "values": {"refractive_index_at_long_wavelengths": 2.51, "electronic_permittivity": 6.3, "refractive_index_at_589_nm": 2.63, "refractive_index_at_589_nm_by_polarisation": {"across c": 2.64, "along c": 2.62}, "birefringence_at_long_wavelengths": 0.023, "birefringence_at_589_nm": 0.027, "abbe_number": 16, "onset_of_direct_absorption_at_1_per_μm_eV": 3.58, "onset_above_band_gap_eV": 0.58, "onset_of_direct_absorption_at_10_per_μm_eV": 3.92, "direct_absorption_at_589_nm_per_μm": 0, "efficiency_of_an_ideal_solar_cell_0.5_μm_thick_by_direct_absorption_percent": 1.5}, "ground_state": {"method": "r²SCAN", "program": "dft", "energy_above_hull_meV_per_atom": 12, "magnetic_order": "none"}, "notes_on_the_results": {"notes": ["Every transition is moved up by 0.85 eV, which makes the least direct gap 3.00 eV, as in HSE06. That is also its band gap.", "The transition across r²SCAN's least direct gap, at Γ, is forbidden or nearly so: its Kane energy 2|p|²/m is under 0.01 eV. The first transition at that point whose mean Kane energy is 1 eV or more lies 0.70 eV higher.", "Direct absorption that is under 1 per μm, but can still matter in a thick piece, begins at the least direct gap of 3.00 eV.", "Some polarisation reaches 1 per μm at 3.56 eV, and at 3.67 eV all of them do, a spread of 0.11 eV. By axis, it is first reached at 3.56 eV across c and 3.67 eV along c.", "Up to 10 eV, the mean ε₂, smoothed, has peaks of 9.1 at 5.0 eV and 11 at 8.1 eV.", "Sunlight (AM1.5G) offers 1.9 mA/cm² above the band gap of 3.00 eV, of which a film 500 nm thick on a mirror, with no reflection at its front, absorbs 0.6. With only the radiative loss of a perfect absorber with that gap, a film's efficiency would be 1.5%."]}, "run_times": {"this_property": ["HSE06 single point with band energies (8 atoms, 75 k-points, bands at 4 k-points): 49 s on 16 vCPUs (AMD EPYC).", "r²SCAN single point with independent-particle optics, 2 runs (8 atoms, 128 k-points): 6 s (1 k-point for the optics, 13 empty bands) and 48 s (28 empty bands) on 4 vCPUs (AMD EPYC).", "Together these used 17 vCPU-minutes."]}}